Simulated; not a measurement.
{"formula": "Mg3FeAl12Si4O24(BO3)4", "space_group": "Pm", "property": "surface energy and band edges", "of": {"face": "(0 0 1)", "terminations": ["2 O, with O at 0.42 Å beneath it as cut", "O, with O at 0.26 Å, Al at 0.79 Å and O at 1.09 Å beneath it as cut"]}, "method": {"name": "r²SCAN+U (U = 2.5 eV on Fe) on a slab", "program": "dft"}, "notes": ["The cut breaks 5.0 Al–O (1.83 to 1.89 Å), 1.7 Fe–O (2.11 Å), 1.7 Mg–O (2.19 Å) and 1.7 Si–O (1.63 Å) bonds per nm², for the two new faces together.", "The slab's two sides differ, so its energy and stress are their means, and any pair of numbers is in the order of the terminations.", "With a U, the d or f electrons at a face may have several states, and no other was sought.", "The slab is bare and stoichiometric. A learned potential (PET-OMat) chose its cut.", "The remaining notes are on the crystal's structure and ground state.", "In our tests on oxides, the gap in r²SCAN with a U missed measured ones by 0.5 eV on average, and was about as often too wide as too narrow.", "r²SCAN+U can choose the wrong magnetic order, or give one to a crystal that really has none."], "caution": "Some of these results are doubtful; see the notes after them.", "structure": {"cell": {"a": 10.348, "b": 5.759, "c": 11.003, "beta": 90.19}, "sites": [["Mg", "1a", 0.0004, 0, -0.0007], ["Mg", "1a", 0.3147, 0, 0.5004], ["Mg", "1b", 0.4995, 0.5, 0.9381], ["Fe", "1b", 0.8077, 0.5, 0.4364], ["Al", "1a", 0.1339, 0, 0.7716], ["Al", "1a", 0.1821, 0, 0.2712], ["Al", "1b", 0.6344, 0.5, 0.1651], ["Al", "1b", 0.6811, 0.5, 0.6694], ["Al", "2c", 0.4085, 0.2498, 0.2195], ["Al", "2c", 0.4069, 0.2499, 0.7199], ["Al", "2c", 0.909, 0.2499, 0.2171], ["Al", "2c", 0.9075, 0.2497, 0.7191], ["Si", "1a", 0.3415, 0, 0.9564], ["Si", "1a", 0.975, 0, 0.4552], ["Si", "1b", 0.4709, 0.5, 0.4833], ["Si", "1b", 0.8414, 0.5, 0.9817], ["B", "1a", 0.6576, 0, 0.2197], ["B", "1a", 0.6582, 0, 0.7205], ["B", "1b", 0.1562, 0.5, 0.7187], ["B", "1b", 0.1598, 0.5, 0.2177], ["O", "1a", 0.0276, 0, 0.195], ["O", "1a", 0.1335, 0, 0.4308], ["O", "1a", 0.183, 0, 0.9312], ["O", "1a", 0.2887, 0, 0.6975], ["O", "1a", 0.3618, 0, 0.3197], ["O", "1a", 0.3826, 0, 0.0995], ["O", "1a", 0.5282, 0, 0.7164], ["O", "1a", 0.7874, 0, 0.215], ["O", "1a", 0.9327, 0, 0.5979], ["O", "1a", 0.9548, 0, 0.8186], ["O", "1b", 0.03, 0.5, 0.2198], ["O", "1b", 0.2861, 0.5, 0.723], ["O", "1b", 0.4334, 0.5, 0.3396], ["O", "1b", 0.4551, 0.5, 0.1192], ["O", "1b", 0.5256, 0.5, 0.7425], ["O", "1b", 0.629, 0.5, 0.5105], ["O", "1b", 0.6827, 0.5, 0.0057], ["O", "1b", 0.7908, 0.5, 0.2361], ["O", "1b", 0.8602, 0.5, 0.6215], ["O", "1b", 0.8821, 0.5, 0.839], ["O", "2c", 0.0882, 0.295, 0.7177], ["O", "2c", 0.228, 0.2951, 0.2177], ["O", "2c", 0.4, 0.2276, 0.8905], ["O", "2c", 0.413, 0.2724, 0.5491], ["O", "2c", 0.5893, 0.2051, 0.2207], ["O", "2c", 0.7265, 0.2045, 0.7214], ["O", "2c", 0.9004, 0.2715, 0.0467], ["O", "2c", 0.9184, 0.228, 0.3873]], "relaxed_in": "r²SCAN+U (U = 2.5 eV on Fe)", "starting_structure": "a calculated one from the Materials Project", "slab": {"atoms": 240, "thickness_A": 22.0, "surface_cell": {"a": 10.35, "b": 11.52, "gamma": 90.0}}}, "values": {"mean_surface_energy_J_per_m2": null, "ionisation_energy_eV": null, "electron_affinity_eV": null}, "ground_state": {"method": "r²SCAN+U", "program": "dft", "energy_above_hull_meV_per_atom": 0, "magnetic_order": "antiferromagnetic"}, "notes_on_the_results": {"notes": ["Those differ slightly, which adds to the error of any difference between the runs, and can by itself fail a check.", "As cut, the slab has an electric field inside, from a polar cut or from charge that passes between its sides, and it wasn't relaxed. Another termination of this face needn't have one. Such a field tilts a slab's levels, and makes its energy depend on its thickness. So its figures are unreliable, and none is given as a value."], "on_the_method": {"known_error": "None applies, since it gives no value."}}, "run_times": {"this_property": ["The learned potential PET-OMat, first guess at the structure, which DFT may not use (120 atoms): 59 s on 4 vCPUs (AMD EPYC).", "The learned potential PET-OMat, screening and relaxations of candidate slabs, 4 runs: from 8 s (at most 96 atoms) to 10 min (at most 200 atoms, 1 face) on 16 vCPUs (AMD EPYC), summing to 18 min.", "r²SCAN+U single point, 2 runs (240 atoms, 4 k-points, spin-polarised, cell with vacuum): 16 to 42 min each on 32 vCPUs (Intel Xeon).", "r²SCAN+U single point, 4 runs (spin-polarised): from 50 s (120 atoms, 12 k-points) to 8.6 min (120 atoms, 180 k-points) on 16 vCPUs (AMD EPYC), summing to 16 min.", "r²SCAN+U single point, 2 runs (240 atoms, 30 k-points, spin-polarised, cell with vacuum): 51 to 69 min each on 32 vCPUs (Intel Xeon).", "r²SCAN+U single point with band energies, 2 runs (120 atoms, bands at 1 k-point, spin-polarised): 51 s (4 k-points) and 61 s (8 k-points) on 16 vCPUs (Intel Xeon).", "HSE06 single point with band energies (120 atoms, 4 k-points, bands at 1 k-point, spin-polarised): 97 s on 32 vCPUs (AMD EPYC).", "Together these used 105 vCPU-hours.", "These runs were for 3 cuts of its faces together."]}}